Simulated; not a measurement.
{"formula": "RbAc5Te8", "space_group": "I-4", "property": "electric field gradients and quadrupole couplings", "method": {"name": "r²SCAN+rVV10", "program": "dft", "known_error": "In our tests on 74 crystals, 83 quadrupole couplings of various elements lay typically 10% from the measured ones, and within 25% four times in five, though small ones can be far off."}, "notes": ["The gradients are for atoms at rest. Vzz is the tensor's principal value of largest size. A coupling is the size of eQVzz/h, for the isotope's tabulated quadrupole moment Q (Stone, IAEA, INDC(NDS)-0833, 2021). A site's number counts its element's sites in the structure's order.", "Spin–orbit coupling is left out, which can move the gradients at and beside Te. In our tests it moved some heavy elements' by next to nothing, and Bi's in Bi₂Se₃ by over half.", "We haven't compared a gradient at Ac1 and Ac2 with measurement, so the known error doesn't cover it.", "The remaining notes are on the crystal's structure and ground state.", "The gap in r²SCAN+rVV10 is typically 20 to 30% too narrow, by our tests.", "With spin–orbit coupling a gap in r²SCAN+rVV10 is usually too narrow, so it needn't be nearer the real one than the gap without."], "caution": "Some of these results are doubtful; see the notes after them.", "values": {"sites": {"Rb": {"Vzz_1e21_V_per_m2": 1.44, "asymmetry": 0.0, "Vzz_axis": "along c", "isotope": "87Rb", "quadrupole_coupling_size_MHz": 4.66, "highest_NQR_line_MHz": 2.33}, "Ac1": {"Vzz_1e21_V_per_m2": 4.12, "asymmetry": 0.0}, "Ac2": {"Vzz_1e21_V_per_m2": 10.1, "asymmetry": 0.54}, "Te1": {"Vzz_1e21_V_per_m2": -7.81, "asymmetry": 0.19}, "Te2": {"Vzz_1e21_V_per_m2": 6.23, "asymmetry": 0.94}}}, "structure": {"cell": {"a": 10.058, "c": 9.994}, "sites": [["Rb", "2a", 0, 0, 0], ["Ac", "2c", 0, 0.5, 0.25], ["Ac", "8g", 0.13, 0.2529, 0.6287], ["Te", "8g", 0.0752, 0.1784, 0.3086], ["Te", "8g", 0.0797, 0.3339, 0.9511]], "relaxed_in": "r²SCAN+rVV10", "starting_structure": "a calculated one from the Alexandria database"}, "ground_state": {"method": "r²SCAN+rVV10", "program": "dft", "energy_above_hull_meV_per_atom": 0, "magnetic_order": "none"}, "notes_on_the_results": {"notes": ["Where the asymmetry is near 1, Vzz's sign and axis say little."]}, "run_times": {"this_property": ["r²SCAN+rVV10 single point with electric field gradients (14 atoms, 72 k-points): 63 s on 4 vCPUs (Intel Xeon)."]}}